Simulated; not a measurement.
{"formula": "GaAlN2", "space_group": "Pmc2_1", "property": "core-level shift in X-ray photoemission", "of": {"line": "N 1s", "reference": "TiN, in space group 225"}, "method": {"name": "r²SCAN without spin–orbit coupling, with a core electron taken out of one atom in a supercell of 64 atoms, and the valence electrons relaxed (ΔSCF). Our own script subtracts the reference crystal's result", "program": "VASP 6.6.1, with our DFT code and pydefect 0.10.1 for a charged supercell's images", "known_error": "In our tests on 31 lines of mostly covalent crystals with a gap and no oxygen or halogen, it missed the measured shifts by 0.3 eV on average, usually too high, and by about 0.9 in diamond, AlN and ZnS, while in ionic oxides most shifts were about 1 eV too high."}, "notes": ["The hole leaves the supercell charged. The screening part includes a correction of +0.49 eV for its periodic images, with the electrons' permittivity of 4.7 to 4.9 that our DFT code gives in r²SCAN.", "Counted from the valence band's top, as the known error's measurements of such crystals are too, a shift tells as much of that top as of the atom's charge. Counted from the Fermi level, as most spectra are, the line would lie higher by up to that top's real distance from the conduction band. The top is r²SCAN's, whose error differs between kinds of state, so a small shift between two crystals with unlike tops may be the functional's.", "The sites of N are numbered as the structure lists them, and a value without a site is the mean over its atoms.", "A positive shift is a higher binding energy than the reference's. The initial-state part is from the level's depth in the ground state, and the screening part is positive where the hole is screened less well than in the reference. Satellites, vibrations and surfaces are left out.", "The level's depth is from the crystal's own cell, and the screening part from two runs of the supercell with the same settings, with the hole and without. There the hole's atom is a species of its own, and the others may have softer PAW files.", "The reference was calculated at its measured structure.", "The remaining notes are on the crystal's structure and ground state.", "The gap in r²SCAN is typically 20 to 30% too narrow, by our tests."], "structure": {"cell": {"a": 3.145, "b": 5.438, "c": 5.093}, "sites": [["Ga", "2a", 0, 0.1683, 0], ["Al", "2b", 0.5, 0.3342, 0.4995], ["N", "2a", 0, 0.1734, 0.385], ["N", "2b", 0.5, 0.3404, 0.8712]], "relaxed_in": "r²SCAN", "starting_structure": "an ordered model of a disordered alloy, made by putting other elements into a structure from the Materials Project or the Crystallography Open Database and relaxing it with the learned potential PET-OMat"}, "values": {"binding_energy_from_the_valence_band_top_eV": 395.15, "binding_energy_shift_eV": -2.02, "initial_state_part_eV": -3.25, "screening_part_eV": 1.23, "binding_energy_from_the_valence_band_top_by_site_eV": {"N1": 395.18, "N2": 395.12}, "binding_energy_shift_by_site_eV": {"N1": -1.99, "N2": -2.05}, "initial_state_part_by_site_eV": {"N1": -3.21, "N2": -3.28}, "screening_part_by_site_eV": {"N1": 1.23, "N2": 1.23}, "counted_from": "the valence band's top", "reference_counted_from": "the Fermi level"}, "ground_state": {"method": "r²SCAN", "program": "our DFT code", "energy_above_hull_meV_per_atom": 3, "magnetic_order": "none"}, "run_times": {"this_property": ["Our DFT code, r²SCAN DFPT permittivity and Born charges with their ground state (8 atoms, 108 k-points, further k-points of its own for the field's response): 13 s on 4 vCPUs (AMD EPYC).", "pydefect, image-charge correction: 3 s on 4 vCPUs (AMD EPYC).", "Its runs, timed or not, include those on its reference."]}}